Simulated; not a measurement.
{"formula": "Fe2Ni3Ir5", "space_group": "C2/m", "property": "magnetic ground state among collinear orders", "method": {"name": "r²SCAN", "program": "dft", "known_error": "On metals of V to Ni other than oxides and halides in our tests, it told rightly whether a magnet has a net moment or is an antiferromagnet in 82 of 96, made strong magnets' net moments 14% too large on average, and gave moments to 13 of 22 that have no magnetic order. Its competing phases and elements may have used any of our builds. Put on one zero, their energies agreed within 0.13 meV per atom in nine of ten, but about one magnetic run in fifty ended in another state."}, "notes": ["The moments are spins alone, and a site's is that within a sphere whose radius is about 0.4 of its atom's shortest bond.", "A label such as Ni1 counts that element's sites, in the structure's order.", "The values with spin–orbit coupling rest on a further run, with no atom moved and the spins started along c. All the others leave it out.", "r²SCAN puts the magnetic metals Cr, Fe and Co too low in energy beside many of their compounds, so one that has been made can seem unstable, most of all where that element is among its competing phases.", "Plain r²SCAN's moments in the antiferromagnetic metals that we tested were about right where the measured ones are large, but 1 to 2 μB too high where those are about 2 μB or less. Plain r²SCAN also gives moments, small or large, to many metals that have no magnetic order."], "caution": "Some of these results are doubtful; see the notes after them.", "structure": {"cell": {"a": 8.304, "b": 3.651, "c": 8.437, "beta": 90.76}, "sites": [["Fe", "4i", 0.1945, 0, 0.3968], ["Ni", "2a", 0, 0, 0], ["Ni", "4i", 0.1058, 0, 0.696], ["Ir", "2d", 0, 0.5, 0.5], ["Ir", "4i", 0.299, 0, 0.105], ["Ir", "4i", 0.4045, 0, 0.7981]], "relaxed_in": "r²SCAN", "starting_structure": "a calculated one from the Alexandria database"}, "values": {"magnetic_order": "antiferromagnetic", "kind_of_order_is_decided_in_this_method": true, "net_moment_μB_per_formula_unit": 0.0, "site_moments_μB": {"Fe": [3.19, -3.19], "Ni1": [0.52, -0.52], "Ni2": [0.29, -0.29], "Ir2": [0.05, -0.05], "Ir3": [0.08, -0.08]}, "with_spin_orbit": {"sizes_of_spin_moments_μB": {"Fe": 3.17, "Ni": {"from": 0.28, "to": 0.5}}}, "without_it_on_the_same_k_points": {"sizes_of_spin_moments_μB": {"Fe": 3.18, "Ni": {"from": 0.29, "to": 0.52}}}, "list_of_orders": [{"order": "the ground state's order (spins opposed in none of the Fe–Fe pairs at 2.69 Å, none at 3.67 Å, all at 3.69 Å and all at 7.01 Å)", "energy_meV_per_magnetic_atom": -38}, {"order": "spins opposed in all of the Fe–Fe pairs at 2.69 Å, none at 3.67 Å, all at 3.69 Å and none at 7.01 Å", "energy_meV_per_magnetic_atom": -25}, {"order": "spins opposed in half of the Fe–Fe pairs at 2.69 Å, all at 3.67 Å, none at 3.69 Å and half at 7.01 Å", "energy_meV_per_magnetic_atom": -24}, {"order": "spins opposed in all of the Fe–Fe pairs at 2.69 Å, none at 3.67 Å, all at 3.69 Å and all at 7.01 Å", "energy_meV_per_magnetic_atom": -9.2}, {"order": "parallel spins on Fe with Ni1 opposed", "energy_meV_per_magnetic_atom": 0}]}, "ground_state": {"method": "r²SCAN", "program": "dft", "energy_above_hull_meV_per_atom": 31}, "notes_on_the_results": {"notes": ["By their coarse meshes of k-points, the list's energies can be several meV off.", "Spins are parallel out to 3.65 Å, and opposed in all of the Fe–Fe pairs at 3.69 Å and in all of the Fe–Ni1 pairs at 3.70 Å. That leaves out the Ni atoms with smaller moments.", "This is the lowest state found from 15 collinear starts. The list's distances and energies, per magnetic atom, are from rougher runs with fewer k-points, on the structure relaxed from parallel spins. With the two compared states relaxed and with the full k-points, this state lies 40 meV per magnetic atom below the state whose large Fe spins are parallel. The list leaves out further states, from −6.1 up. The atoms that count as magnetic here are all of the Fe and 1/3 of the Ni."]}}